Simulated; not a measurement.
{"formula": "La2NiO4", "space_group": "Cmce", "property": "core-level shift in X-ray photoemission", "of": {"line": "O 1s", "reference": "IrO₂, in space group 136"}, "method": {"name": "r²SCAN without a U or spin–orbit coupling, with a core electron taken out of one atom in a supercell of 84 atoms, and the valence electrons relaxed (ΔSCF). Our own script subtracts the reference crystal's result", "program": "VASP 6.6.1, with our DFT code and pydefect 0.10.1 for a charged supercell's images", "known_error": "Our only tests on magnets were ten lines of Fe, Co, Ni, NiO, Co₃Sn₂S₂, CuBi₂O₄ and VN (to which r²SCAN gives moments), of which divalent Cu's lay 1.5 eV below the measured one, and the others from 0.7 below to 0.4 above, while in ionic oxides without moments most lines were about 1 eV too high."}, "notes": ["The spins were started in the crystal's antiferromagnetic order, but without its U. The reference, IrO₂, is calculated with no moments allowed, so any shift includes what the moments themselves do.", "The hole leaves the supercell charged. The screening part includes a correction of +0.37 eV for its periodic images, with the electrons' permittivity of 5.1 to 5.6 that our DFT code gives in PBEsol+U.", "Counted from the valence band's top, as the known error's measurements of such crystals are too, a shift tells as much of that top as of the atom's charge. Counted from the Fermi level, as most spectra are, the line would lie higher by up to that top's real distance from the conduction band. The top is r²SCAN's, whose error differs between kinds of state, so a small shift between two crystals with unlike tops may be the functional's.", "The sites of O are numbered as the structure lists them, and a value without a site is the mean over its atoms.", "A positive shift is a higher binding energy than the reference's. The initial-state part is from the level's depth in the ground state, and the screening part is positive where the hole is screened less well than in the reference. Satellites, vibrations and surfaces are left out.", "The level's depth is from the crystal's own cell, and the screening part from two runs of the supercell with the same settings, with the hole and without. There the hole's atom is a species of its own, and the others may have softer PAW files.", "The reference was calculated at its measured structure.", "The remaining notes are on the crystal's structure and ground state.", "In our tests on oxides of divalent Mn or Ni, the gap in r²SCAN with a U was mostly too narrow, by up to 1.8 eV.", "r²SCAN+U can choose the wrong magnetic order, or give one to a crystal that really has none."], "structure": {"cell": {"a": 5.475, "b": 12.444, "c": 5.609}, "sites": [["La", "8f", 0, 0.1366, 0.4874], ["Ni", "4a", 0, 0, 0], ["O", "8e", 0.25, 0.4865, 0.25], ["O", "8f", 0, 0.1778, 0.0527]], "relaxed_in": "r²SCAN+U (U = 2.4 eV on Ni)", "starting_structure": "a measured one from the Crystallography Open Database"}, "values": {"binding_energy_from_the_valence_band_top_eV": 529.13, "binding_energy_shift_eV": -0.87, "initial_state_part_eV": -1.97, "screening_part_eV": 1.09, "binding_energy_from_the_valence_band_top_by_site_eV": {"O1": 529.17, "O2": 529.09}, "binding_energy_shift_by_site_eV": {"O1": -0.83, "O2": -0.91}, "initial_state_part_by_site_eV": {"O1": -2.02, "O2": -1.91}, "screening_part_by_site_eV": {"O1": 1.19, "O2": 1.0}, "counted_from": "the valence band's top", "reference_counted_from": "the Fermi level"}, "ground_state": {"method": "r²SCAN+U", "program": "our DFT code", "energy_above_hull_meV_per_atom": 10, "magnetic_order": "antiferromagnetic"}, "run_times": {"this_property": ["Our DFT code, PBEsol+U DFPT permittivity and Born charges with their ground state (14 atoms, 120 k-points, 288-point k-mesh for the field's response in a reduced basis, spin-polarised): 3.6 min on 16 vCPUs (AMD EPYC).", "pydefect, image-charge correction: 2 s on 4 vCPUs (AMD EPYC).", "Its runs, timed or not, include those on its reference."]}}